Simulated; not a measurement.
{"formula": "Fe14ZnGa", "space_group": "Cmmm", "property": "magnetic ground state among collinear orders", "method": {"name": "r²SCAN", "program": "dft", "known_error": "On metals of V to Ni other than oxides and halides in our tests, it told rightly whether a magnet has a net moment or is an antiferromagnet in 82 of 96, made strong magnets' net moments 14% too large on average, and gave moments to 13 of 22 that have no magnetic order. Its competing phases and elements may have used any of our builds. Put on one zero, their energies agreed within 0.13 meV per atom in nine of ten, but about one magnetic run in fifty ended in another state."}, "notes": ["The moments are spins alone, and a site's is that within a sphere whose radius is about 0.4 of its atom's shortest bond.", "A label such as Fe1 counts that element's sites, in the structure's order.", "Moments that are too large can reverse the polarisation's sign, as they do in iron.", "r²SCAN puts the magnetic metals Cr, Fe and Co too low in energy beside many of their compounds, so one that has been made can seem unstable, most of all where that element is among its competing phases.", "In our tests r²SCAN made most magnetic metals' net moments too large, a few by over half. A weak moment can be several times too large, and even a large one may not be real."], "caution": "Some of these results are doubtful; see the notes after them.", "values": {"magnetic_order": "ferromagnetic", "kind_of_order_is_decided_in_this_method": true, "net_moment_μB_per_formula_unit": 36.37, "magnetisation_T": 2.22, "site_moments_μB": {"Fe1": 2.77, "Fe2": 2.73, "Fe3": 2.84, "Fe4": 2.69, "Fe5": 2.74, "Fe6": 2.76, "Zn": -0.09, "Ga": -0.13}, "spin_polarisation_at_fermi_level_percent": -37, "list_of_orders": [{"order": "parallel spins", "energy_meV_per_magnetic_atom": 0}, {"order": "spins opposed in none of the Fe2–Fe6 pairs at 2.45 Å, none of the Fe1–Fe6 pairs at 2.46 Å, half of the Fe4–Fe5 pairs at 2.47 Å and none of the Fe4–Fe4 pairs at 2.95 Å", "energy_meV_per_magnetic_atom": 62}, {"order": "spins opposed in none of the Fe2–Fe6 pairs at 2.45 Å, none of the Fe1–Fe6 pairs at 2.46 Å, half of the Fe4–Fe5 pairs at 2.47 Å and all of the Fe4–Fe4 pairs at 2.95 Å", "energy_meV_per_magnetic_atom": 64}, {"order": "spins opposed in all of the Fe2–Fe6 pairs at 2.45 Å, none of the Fe1–Fe6 pairs at 2.46 Å, none of the Fe4–Fe5 pairs at 2.47 Å and none of the Fe4–Fe4 pairs at 2.95 Å", "energy_meV_per_magnetic_atom": 108}]}, "structure": {"cell": {"a": 5.883, "b": 8.06, "c": 8.05}, "sites": [["Fe", "2a", 0, 0, 0], ["Fe", "2b", 0.5, 0, 0], ["Fe", "4e", 0.25, 0.25, 0], ["Fe", "4f", 0.25, 0.25, 0.5], ["Fe", "8n", 0, 0.249, 0.2527], ["Fe", "8o", 0.2516, 0, 0.2446], ["Zn", "2c", 0.5, 0, 0.5], ["Ga", "2d", 0, 0, 0.5]], "relaxed_in": "r²SCAN", "starting_structure": "a calculated one from the Alexandria database"}, "ground_state": {"method": "r²SCAN", "program": "dft", "energy_above_hull_meV_per_atom": 15}, "notes_on_the_results": {"notes": ["By their coarse meshes of k-points, the list's energies can be several meV off.", "The polarisation is averaged over about 0.1 eV, and is negative since it favours the minority spin.", "This is the lowest state found from 39 collinear starts. The list's distances and energies, per Fe, are from rougher runs with fewer k-points, on the structure relaxed from parallel spins. With the two compared states relaxed and with the full k-points, the best other state lies 58 meV per Fe higher. The list leaves out further states, from +105 up."]}}